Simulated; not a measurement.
{"formula": "ZnSb2H4F16", "space_group": "P-1", "property": "electric field gradients and quadrupole couplings", "method": {"name": "r²SCAN+rVV10", "program": "dft", "known_error": "In our tests on 74 crystals, 83 quadrupole couplings of various elements lay typically 10% from the measured ones, and within 25% four times in five, though small ones can be far off."}, "notes": ["The gradients are for atoms at rest. Vzz is the tensor's principal value of largest size. A coupling is the size of eQVzz/h, for the isotope's tabulated quadrupole moment Q (Stone, IAEA, INDC(NDS)-0833, 2021). A site's number counts its element's sites in the structure's order.", "Spin–orbit coupling is left out, which can move the gradients at and beside Sb. In our tests it moved some heavy elements' by next to nothing, and Bi's in Bi₂Se₃ by over half.", "Our tests had no ²H.", "The remaining notes are on the crystal's structure and ground state.", "The gap of a halide in r²SCAN+rVV10 is typically 25 to 35% too narrow, by our tests."], "structure": {"cell": {"a": 4.983, "b": 5.897, "c": 8.991, "alpha": 96.24, "beta": 94.58, "gamma": 91.13}, "sites": [["Zn", "1a", 0, 0, 0], ["Sb", "2i", 0.4517, 0.6902, 0.7432], ["H", "2i", 0.028, 0.7643, 0.4632], ["H", "2i", 0.0819, 0.792, 0.2396], ["F", "2i", 0.0591, 0.1832, 0.6249], ["F", "2i", 0.1553, 0.7889, 0.1412], ["F", "2i", 0.1225, 0.6727, 0.6178], ["F", "2i", 0.2253, 0.2611, 0.1204], ["F", "2i", 0.3054, 0.9461, 0.8645], ["F", "2i", 0.3019, 0.5039, 0.8713], ["F", "2i", 0.3976, 0.5592, 0.3628], ["F", "2i", 0.405, 0.1016, 0.3727]], "relaxed_in": "r²SCAN+rVV10", "starting_structure": "a guess, made by putting other elements into another crystal's structure, and relaxing or resizing it with learned potentials"}, "values": {"sites": {"Zn": {"Vzz_1e21_V_per_m2": -2.58, "asymmetry": 0.24, "isotope": "67Zn", "quadrupole_coupling_size_MHz": 7.6, "highest_NQR_line_MHz": 2.25}, "Sb": {"Vzz_1e21_V_per_m2": -11.4, "asymmetry": 0.56, "Vzz_axis": "towards a neighbouring F", "isotope": "121Sb", "quadrupole_coupling_size_MHz": 150, "highest_NQR_line_MHz": 42.6}, "H1": {"Vzz_1e21_V_per_m2": 3.44, "asymmetry": 0.02, "isotope": "2H", "quadrupole_coupling_size_MHz": 0.238, "highest_NQR_line_MHz": 0.18}, "H2": {"Vzz_1e21_V_per_m2": 2.54, "asymmetry": 0.07, "isotope": "2H", "quadrupole_coupling_size_MHz": 0.175, "highest_NQR_line_MHz": 0.135}, "F1": {"Vzz_1e21_V_per_m2": 21.2, "asymmetry": 0.28}, "F2": {"Vzz_1e21_V_per_m2": 18.8, "asymmetry": 0.42}, "F3": {"Vzz_1e21_V_per_m2": 15.4, "asymmetry": 0.14}, "F4": {"Vzz_1e21_V_per_m2": 15.8, "asymmetry": 0.19}, "F5": {"Vzz_1e21_V_per_m2": 15.1, "asymmetry": 0.2}, "F6": {"Vzz_1e21_V_per_m2": 17.3, "asymmetry": 0.01}, "F7": {"Vzz_1e21_V_per_m2": 16.8, "asymmetry": 0.07}, "F8": {"Vzz_1e21_V_per_m2": 17.4, "asymmetry": 0.0}}}, "ground_state": {"method": "r²SCAN+rVV10", "program": "dft", "energy_above_hull_meV_per_atom": 0, "magnetic_order": "none"}, "notes_on_the_results": {"notes": ["By Löwdin's projections, Sb's p orbital along the axis of Vzz holds 0.48 electrons, and the two across it 0.49 each on average. These counts move charge from anions to cations, so they compare only between sites with like neighbours, and to about 0.03 electron. In our tests an imbalance of under 0.2 electron followed the gradient poorly."]}, "run_times": {"this_property": ["r²SCAN+rVV10 single point with electric field gradients (23 atoms, 168 k-points): 21 s on 16 vCPUs (Intel Xeon).", "r²SCAN+rVV10 single point (23 atoms, 168 k-points): 12 s on 16 vCPUs (AMD EPYC).", "Together these used 8.8 vCPU-minutes."]}}